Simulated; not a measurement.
{"formula": "AgMgVO4", "space_group": "I-4", "property": "piezoelectric response", "method": {"name": "r²SCAN, from the Berry phases and stresses of strained cells, the Born charges and the vibrations at Γ, at 0 K", "program": "dft", "known_error": "In our tests of r²SCAN on three crystals like wurtzite, d₃₃ was 2 to 20% from the measured one, and a soft crystal's coefficients, or those whose electrons' and atoms' parts largely cancel, can be much further off."}, "notes": ["The coefficients are the independent ones of one domain, in Voigt's notation, with x along a and y in the plane of a and b. e is for a held strain, and d for a free crystal. Both change sign in the inverted crystal.", "The remaining notes are on the crystal's structure and ground state.", "r²SCAN puts Cu's and Ag's filled d levels too high, so such a compound's gap is typically 0.8 to 1.5 eV too narrow, and can close."], "caution": "The crystal's structure or ground state is in some doubt; see the notes after the results.", "values": {"largest_longitudinal_e_C_per_m2": 0.24, "largest_longitudinal_d_pC_per_N": 7.2, "largest_shear_d_pC_per_N": 20.2, "size_of_hydrostatic_d_pC_per_N": 0.0, "largest_longitudinal_g_mV_m_per_N": 114, "largest_thickness_coupling_k2_percent": 1.1, "largest_shear_thickness_coupling_k2_percent": 5.0, "largest_clamped_film_e31f_C_per_m2": 0.33, "largest_harvesting_figure_GPa": 1.7, "e_C_per_m2": {"e14": -0.15, "e15": 0.01, "e31": 0.13, "e36": -0.3}, "d_pC_per_N": {"d14": -8.9, "d15": 0.8, "d31": 4.5, "d36": -18.0}, "elastic_constants_GPa": {"C11": 78.3, "C12": 45.4, "C13": 56.0, "C33": 80.1, "C44": 17.2, "C66": 17.4, "C16": 0.9}}, "structure": {"cell": {"a": 5.138, "c": 8.189}, "sites": [["Ag", "2a", 0, 0, 0], ["Mg", "2b", 0, 0, 0.5], ["V", "2c", 0, 0.5, 0.25], ["O", "8g", 0.157, 0.2772, 0.3706]], "relaxed_in": "r²SCAN", "starting_structure": "a calculated one from the Alexandria database"}, "ground_state": {"method": "r²SCAN", "program": "dft", "energy_above_hull_meV_per_atom": 62, "magnetic_order": "none"}, "notes_on_the_results": {"notes": ["The longitudinal e is largest in size along (x, y, z) = (0.50, 0.65, 0.58), at −0.24 C/m². Of that, +0.60 comes from the electrons with the atoms held, and −0.84 from the atoms' shifts.", "A plate's most nearly longitudinal thickness vibration has a coupling k² of up to 1.1%, with the plate's normal along (x, y, z) = (0.51, 0.67, 0.54). Along it, the static permittivity with the cell held is 6.7, and the stiffness against stretching is 84 GPa. A shear thickness vibration's k² is up to 5.0%, with the normal along (x, y, z) = (−0.13, 0.72, 0.68). Its motion is along (x, y, z) = (0.99, 0.14, 0.05), with an e of 0.24 C/m² in size and a stiffness at zero field of 16.9 GPa. The static permittivity along that normal is 7.1.", "In a film that its substrate holds in the plane, the transverse coefficient e₃₁,f, which is the charge on its faces for a stretch in the plane, is up to 0.33 C/m² in size, with the film's normal along c. With that normal, e₃₁,f is −0.33 C/m² for a stretch along (x, y, z) = (0.55, 0.84, 0.00), against +0.33 for one across that. Of the −0.33, +0.57 comes from the electrons with the atoms held, and −0.90 from the atoms' shifts, to which the vibration at 793 cm⁻¹ (68% O and 32% V, by kinetic energy) gives −0.48. The harvesting figure e₃₁,f²/ε is up to 1.7 GPa, with the normal along (x, y, z) = (0.49, 0.65, 0.59), where the film's relative permittivity is 7.0.", "In size, the largest longitudinal d is 7.2 pC/N, along (x, y, z) = (0.49, 0.65, 0.58). The largest voltage coefficient g of a plate with electrodes on its faces, which is d over the free crystal's permittivity, both along its normal, is 114 mV m/N, along (x, y, z) = (0.51, 0.68, 0.52). The largest shear coefficient of any cut is 20.2 pC/N in size, with the field along c, and the shear in the plane normal to the field. The crystal isn't polar, so an equal pressure on all sides gives no polarisation.", "The remaining notes are on the crystal's structure and ground state.", "Another structure of this formula, one from the Materials Project in space group Pnma, lies 51 meV per atom below the crystal."]}, "run_times": {"this_property": ["r²SCAN DFPT Γ-point phonons, permittivity and Born charges with their ground state (7 atoms, 128 k-points, further k-points of its own for the field's response): 9 s on 16 vCPUs (AMD EPYC).", "r²SCAN single point with Berry-phase polarisation, 5 runs (7 atoms, 5×5×5 k-mesh): 5 to 6 s each on 4 vCPUs (AMD EPYC), summing to 27 s.", "Together these used 4.2 vCPU-minutes."]}}